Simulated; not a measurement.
{"formula": "YbCd6", "space_group": "I23", "property": "relaxed structure and ground state", "method": {"name": "BLYP", "program": "dft", "in_general": "The crystal is relaxed with density functional theory in a plane-wave PAW code, using BLYP, a GGA functional, with spin. DFT starts from a learned potential's guess (PET-MAD or PET-OMat) where that lies near the starting structure, and from the starting structure too where the guess goes far. A few collinear magnetic orders are tried wherever a moment survives, and the relaxation keeps the starting symmetry unless such an order lowers it. All this is at 0 K, for perfectly ordered crystals, without zero-point energy, spin–orbit coupling, a Hubbard U or long-range dispersion forces.", "caveats": ["In the real crystal, the Cd₄ tetrahedron at the centre of each cluster takes several orientations at random. Here they all have the same idealised one, with corners on the threefold axes."]}, "notes": ["Yb's 4f electrons are in the valence. Functionals often place such levels poorly, and we haven't tested BLYP on them."], "structure": {"cell": {"a": 16.327}, "sites": [["Yb", "24f", -0.0016, 0.1886, 0.3018], ["Cd", "24f", 0.0003, 0.2392, 0.0934], ["Cd", "8c", 0.4341, 0.4341, 0.4341], ["Cd", "24f", 0.2015, 0.1182, 0.3385], ["Cd", "8c", 0.157, 0.157, 0.157], ["Cd", "24f", -0.0018, 0.4027, 0.3497], ["Cd", "12d", 0.4053, 0, 0], ["Cd", "8c", 0.8294, 0.8294, 0.8294], ["Cd", "24f", 0.7982, 0.8822, 0.6564], ["Cd", "12e", 0.1963, 0, 0.5]], "relaxed_in": "BLYP", "starting_structure": "one of 1971 from the Crystallography Open Database, in which we moved one misplaced Cd site", "before_relaxation": {"space_group": "I23", "cell": {"a": 15.638}, "sites": [["Yb", "24f", 0, 0.1879, 0.3014], ["Cd", "24f", 0, 0.2305, 0.0914], ["Cd", "8c", 0.43, 0.43, 0.43], ["Cd", "24f", 0.201, 0.114, 0.3434], ["Cd", "8c", 0.1645, 0.1645, 0.1645], ["Cd", "24f", 0, 0.4055, 0.3488], ["Cd", "12d", 0.4065, 0, 0], ["Cd", "8c", 0.8355, 0.8355, 0.8355], ["Cd", "24f", 0.799, 0.886, 0.6566], ["Cd", "12e", 0.1956, 0, 0.5]]}}, "values": {"volume_Å3_per_atom": 25.91, "density_g_per_cm3": 7.76, "formation_energy_eV_per_atom": -0.171, "band_gap_eV": 0.0, "magnetic_order": "none"}, "notes_on_the_results": {"notes": ["Relaxed YbCd₆: space group I23, 84 atoms in the primitive cell, 25.91 Å³ per atom, 7.76 g/cm³", "Neighbours: Yb has 16 Cd at 3.40 to 3.74 Å. Cd1, Cd7 and Cd8 have 7 Cd at 2.96 to 3.26 Å and 3 Yb at 3.40 to 3.59 Å. Cd2 has 7 Cd (1 at 2.96, 3 at 3.04 and 3 at 3.06 Å). Cd3 has 7 Cd at 3.07 to 3.29 Å and 3 Yb (1 at 3.43, 1 at 3.54 and 1 at 3.56 Å). Cd4 has 6 Cd (3 at 3.07 and 3 at 3.12 Å) and 3 Yb at 3.54 Å. Cd5 has 9 Cd at 2.94 to 3.32 Å and 3 Yb (1 at 3.58, 1 at 3.64 and 1 at 3.67 Å) [icosahedron]. Cd6 has 9 Cd at 3.09 to 3.56 Å and 2 Yb at 3.51 Å. Cd9 has 10 Cd at 2.94 to 3.56 Å and 2 Yb at 3.74 Å [icosahedron].", "DFT ends in this structure both from the starting structure and from a learned potential's guess.", "Formation energy: −0.171 eV per atom, from fcc Yb (space group Fm-3m) and hcp Cd (space group P6_3/mmc).", "Magnetism: no moments. No lower state came from starting with parallel spins.", "Band gap (BLYP): none, so it is a metal. The density of states at the Fermi level, averaged over about 0.1 eV, is 0.53 per eV per atom."]}, "run_times": {"this_calculation": ["The learned potential PET-MAD, first guess at the structure, which DFT may not use (84 atoms): 17 s on 4 vCPUs (AMD EPYC).", "BLYP single point, 5 runs (84 atoms): from 1.7 min (3×3×3 k-mesh, light settings) to 8.2 min (3×3×3 k-mesh, spin-polarised, light settings) on 16 vCPUs (AMD EPYC), summing to 25 min.", "BLYP relaxation, 2 runs (84 atoms, 6 steps): 6.5 min (2×2×2 k-mesh) and 35 min (3×3×3 k-mesh) on 16 vCPUs.", "BLYP single point with band energies (84 atoms, 3×3×3 k-mesh, bands at 25 k-points): 26 min on 16 vCPUs (AMD EPYC).", "Together these used 25 vCPU-hours."]}}